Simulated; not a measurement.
{"film": "amorphous In–Ga–Zn oxide (In:Ga:Zn = 4:1:1)", "defect": "one F in place of an O", "series": "F atoms in place of O in amorphous In–Ga–Zn oxide (In:Ga:Zn = 4:1:1), from site to site", "method": "Plane-wave PAW DFT in our DFT code, at the one k-point (¼, ¼, ¼) and at the film's own fixed lattice. r²SCAN found the structures, with the middle of a smooth cutoff at 330 eV in the searches and then at 540 eV. HSE06, DD-PBE0 and HISS are single points at those structures, at 510 eV. DD-PBE0 has 1/ε∞ = 0.257 of exact exchange, by the film's calculated ε∞, and HISS is a double range-separated hybrid. An even number of electrons was relaxed without spin, and then tested for a lower magnetic state in r²SCAN, but not in the hybrids. \"HSE06, relaxed\" is no single point, but has each structure converged again in HSE06. At each charge DFT relaxed starting structures about the site. Where a first round of those gave a form of the wanted sort, with an even number of electrons, a learned potential proposed more. The lowest form of that sort was taken, which needn't be the lowest in the cell. Where hops were searched, it then settled, step by step, into any lower minimum that it reaches with its charge kept, either over less than 0.2 eV or, if that minimum is no hop away, by a way no higher than its lowest hop. The film wasn't annealed about it. At +1 it's the ion F⁻ at the chosen O's site, or within 2.5 Å of it. At −1, r²SCAN searched for a form that traps two further electrons on metals, of which one lies within 4.2 Å of that site or of the ion. Where there is none, or the level (+1/−1) lies over the conduction edge, it's a shallow donor as far as this search shows, and any such trap is at most metastable. Its starts had the ion at or beside its site, so that form and level are for an ion that has had no time to diffuse away. Parting into a neutral vacancy and a distant ion is often lower, and is estimated apart, where both were calculated. That adds the vacancy's formation energy to that of the added ion that is its cell's lowest in r²SCAN, with no interaction or barrier. Charge 0 wasn't searched, since all three traps of one electron that we tested gave it to the band in a larger cell. A formation energy has the Fermi level at the same method's conduction edge, counts F from ½F₂ and O from ½O₂ at rest, and has Kumagai and Oba's correction for a charge's images. A level (q/q′) is the Fermi level at which those charges' lowest forms tie. Unless they say otherwise, levels are counted from the same method's conduction edge in the perfect cell, with its atoms at rest, so a positive one is in the band. The valence edge is that cell's highest filled level, and a level under it means that the holes would rather be in the band. Two charges' forms may lie at different places, and what is calculated from both then includes the energy of that move. The edges are from a 2×2×2 mesh through Γ. Electrons that spread over more than a quarter of the atoms are the band's, and give no value. Atoms' charges and spins, lengths and harmonic wavenumbers are r²SCAN's, the last with all but the defect's own atoms held. A free energy adds the ideal gases, those atoms' modes and an O₂'s spin states, less the chosen O's three modes for each O of the film that those atoms include or replace, and no other change in the film's vibrations or edges. To see whether the glass itself had relaxed, each of r²SCAN's forms was undone and relaxed, which can miss a gain. A form one hop away wasn't, and may include one. It's the end of a hop that was recorded, and others may end lower. In, Ga and Zn count as bonded to O, F or N within 2.65, 2.35 and 2.5 Å, and to Cl within 0.35 more. Two anions are bonded within 2.1 Å, or 2.3 with Cl. A metal's count of O leaves out an added O₂. Its bond to O is broken or made if it passes that length by 0.15 Å on both sides. Coordinates are in Å from the middle of the defect's anions, or from the O that has most of a lone hole, as are a form's distances to the chosen site and to other forms. The film's change leaves out any atom that is added or taken out, with its bonds.", "film's_making": "The film is modelled by 7 cubic, periodic and stoichiometric cells of 174 atoms, with no surface and no hydrogen of their own. A learned potential cooled each from a melt, at 10 K/ps from 1,900 to 700 K, at no pressure. 1 more of this film's cells was dropped for beginning to crystallise. r²SCAN relaxed the cells to zero pressure, though a cube keeps a shear stress of about 1 GPa, and aged them: it put a vacancy (neutral, and +2) or a proton at each O, or a hydride beside each metal atom, relaxed, undid that and relaxed again, and kept any form that was over 0.04 eV lower with no O–O or metal–metal bond. A wider search can still find lower ones. A sputtered or ALD film isn't made so, and its structure may differ.", "known_errors": "At 30 sites of ten such defects in three compositions, r²SCAN's search was repeated with up to twice the starts and other random shakes. Of their 55 forms, 51 kept their energy within 0.05 eV. The other four differed by 0.3 to 0.5 eV (20 to 35% of r²SCAN's mean gap), two each way, so a search can miss a lower form. The two that fell were among the five traps beside F or Cl, so the level (+1/−1) may well be too high, there by 0.15 eV. In cells four times as large, relaxed again in r²SCAN at the lower cutoff and with no new search, 55 formation energies moved by 0.13 eV, and 39 levels by 0.12 (root mean squares; both about 9% of that gap). Those of charged added O, of two holes and of two trapped electrons moved by up to 0.5. At the same structures, 16 r²SCAN levels differed in VASP by 0.04 eV, and 47 formation energies by 0.08 (root mean squares; 3 and 6% of that gap). From each method's conduction edge, 27 two-electron levels of added O, and of N, F or Cl in an O's place, lay on average 0.60 eV higher in r²SCAN than in the RPA with G₀W₀'s edge, and 0.42 higher in HSE06 (20 and 14% of G₀W₀'s gap). DD-PBE0's and HISS's differed from the RPA's by 2 and 4% of it (root mean squares).", "lab_check": "No energy or level of this defect in an amorphous film was compared with a measurement, so those and their trends with composition are unchecked. In crystals, the enthalpies of making ZnF₂ and GaF₃ from their metals' oxides and F₂, with O₂ given off, were compared with measured ones, at 298 K and with r²SCAN's harmonic modes. HSE06's were 2.5% off (0.05 eV for each F; a root mean square), within our bar of 0.2 eV, r²SCAN's and DD-PBE0's 3%, and HISS's 6%. In crystalline In₂O₃ and ZnO, r²SCAN's search found no form that traps further electrons. That agrees with measured films of In₂O₃ and (Mg,Zn)O, in which F is a shallow donor, though most of their F gives no carrier. HSE06's gap of amorphous InGaZnO₄ is 21% under measured ones, and DD-PBE0's and HISS's are 8 to 9% over.", "cell": {"atoms": "In48 Ga12 Zn12 O102", "side_Å": 13.24, "film's_density_g/cm³": 6.37}, "site": "cell 7, site 169 (In4), an O that was chosen at random, apart from its cell's others", "that_O_in_the_perfect_film": {"its_metals_(and_how_many_O_each_has)": "In at 2.13 Å (6 O), In at 2.18 Å (6 O), In at 2.26 Å (5 O), In at 2.32 Å (6 O)", "Bader_charge_e": -1.3, "electron's_potential_energy_over_the_mean_at_O_eV": -0.04, "atoms_within_3.5_Å_of_it_xyz": "O 0.00 0.00 0.00; In -1.75 1.06 -0.60; In -0.93 -0.52 1.90; In -0.07 -1.56 -1.64; In 2.14 0.66 -0.61; O -2.11 -0.85 -1.61; O 1.63 -0.59 -2.25; O 2.63 0.30 1.37; O -2.83 0.15 0.96; O -0.59 1.50 2.64; O 1.46 2.75 0.82; O 0.62 -1.55 2.78; O 0.60 -3.17 -0.40; Ga -0.24 2.90 1.48; O -1.16 2.04 -2.41; O -1.95 -2.58 1.06; O -1.76 2.99 0.37"}, "cell's_gap_eV": {"r²SCAN": 1.05, "HSE06": 2.12, "DD-PBE0": 2.87, "HISS": 3.0, "HSE06, relaxed": 2.22}, "calculated_static_permittivity_in_the_correction": 14.0, "charges": [{"charge": "+1", "starting_structures": "24", "it_is": "a fluoride ion", "its_anions": [{"atom": "F", "its_metals_(and_how_many_O_each_has)": "In at 2.21 Å (5 O), In at 2.25 Å (5 O), In at 2.54 Å (4 O), In at 2.57 Å (4 O)", "Bader_charge_e": -0.81}], "from_the_chosen_site_Å": 0.14, "film's_change": {"furthest_move": "In by 0.23 Å"}, "atoms_within_3.5_Å_xyz": "F 0.00 0.00 0.00; In -1.83 1.04 -0.68; In -1.02 -0.58 1.92; In -0.04 -1.69 -1.90; In 2.37 0.60 -0.79; O -1.98 -0.88 -1.65; O 2.59 0.25 1.22; O 1.62 -0.59 -2.35; O -2.81 0.07 0.89; O -0.57 1.42 2.54; O 1.45 2.71 0.70; O 0.61 -1.58 2.65; Ga -0.23 2.86 1.40; O 0.61 -3.15 -0.51; O -1.10 2.00 -2.43; O -1.94 -2.62 0.98; O -1.76 2.91 0.31", "its_own_atoms'_wavenumbers_cm⁻¹": [333, 270, 184], "formation_energy_eV": {"r²SCAN": -1.29, "HSE06": -1.11, "DD-PBE0": -0.78, "HISS": -0.77, "HSE06, relaxed": -1.05}, "of_which_the_images'_correction_in_r²SCAN_eV": 0.11, "to_add_for_a_free_energy_eV": {"against": "1 bar of F₂ and 0.2 bar of O₂", "100 °C": -0.07, "250 °C": -0.09, "400 °C": -0.12}}, {"charge": "−1", "starting_structures": "31, of which 31 shared their charge with a band, or had no bond to hold it", "no_form": "r²SCAN found none here, and the hybrids weren't tried."}], "levels_from_the_conduction_edge_eV": "None was found: in r²SCAN no form kept further electrons at the defect, so there it's probably a shallow donor.", "note_on_the_runs": "A run of rough relaxations has up to four, with the time of all and the steps of the longest.", "run_times": ["rough r²SCAN relaxations of a search, in our DFT code, 17 runs (174 atoms): 101 to 2,854 s each on 4 vCPUs (AMD EPYC, Intel Xeon).", "relaxations with a learned potential, and not DFT (174 atoms): 8 s on one shared H100.", "r²SCAN relaxation and single point, in our DFT code (174 atoms): 880 s on 8 vCPUs (Intel Xeon).", "single points in HSE06, DD-PBE0, HISS, with the search for lower states, in our DFT code (174 atoms): 53 s on one H100.", "HSE06 relaxation and single point, in our DFT code (174 atoms): 29 s on one H100.", "r²SCAN force constants by finite differences, in our DFT code, 2 runs (174 atoms): 253 to 288 s each on 8 vCPUs (AMD EPYC).", "the molecule F₂ in each method, with its modes, in our DFT code (2 atoms): 210 s on 8 vCPUs (Intel Xeon).", "the molecule O₂ in each method, in our DFT code (2 atoms): 58 s on one H200.", "rough r²SCAN relaxations of a search, in our DFT code (174 atoms): 11 s on one H200.", "r²SCAN relaxation and single point, in our DFT code (174 atoms): 15 s on one H200.", "single points in HSE06, DD-PBE0, HISS, with the search for lower states, in our DFT code (174 atoms): 43 s on one H200.", "HSE06 relaxation and single point, in our DFT code (174 atoms): 33 s on one H200.", "single points in r²SCAN, HSE06, DD-PBE0, HISS, with the search for lower states, in our DFT code (174 atoms): 137 s on one H200.", "single points in HSE06, with the search for lower states, in our DFT code (174 atoms): 41 s on one H200."]}